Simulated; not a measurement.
{"formula": "KNaNdTaO5", "space_group": "P4/nmm", "property": "point defect", "of": {"defect": "Mg on Nd's site"}, "method": {"name": "HSE06 supercell at one k-point, with the atoms held where r²SCAN left them after a search in PBEsol, and corrected for its size", "program": "VASP 6.6.1, with our DFT code for the band gap and the permittivities, and pydefect 0.10.1 for the correction"}, "notes": ["Charges from +3 to −1 were calculated, in a supercell of 72 atoms whose images lie 11.5 Å apart. There, at one mean-value k-point, away from Γ, VASP relaxed 19 defect structures with PBEsol, and then, with r²SCAN, the best at each charge that the defect held. A relaxation stops, often at its first step in the second functional, once it is predicted to gain under 4 meV more in the first or 8 meV in the second, and that gain is counted. One that runs out of steps may have up to 50 meV left. The size correction (after Kumagai and Oba) uses a static permittivity of 11.9 to 12.9 by axis.", "This Mg has no valence electron left to give once the defect's charge is −1, so at +1 the further holes are on the host's atoms. Only the nearest neighbours are listed, so longer bonds may be left out.", "In such a compound of Ta, HSE06's gap may be too wide as well as too narrow, and the levels' depths err with it.", "The remaining notes are on the crystal's structure and ground state.", "Nd is calculated as trivalent, with its 4f electrons held in the core, so their moment and levels are left out. Its PAW file is pslibrary's, regenerated with an added f projector that was set by agreement with VASP.", "The gap in r²SCAN is usually too narrow, but the 4f levels that are left out, above all Pr's and Tb's, can really lie inside a wide gap, and make the real one narrower still.", "The ground state's values with spin–orbit coupling are our DFT code's without it, plus the changes that VASP finds in r²SCAN, since our DFT code can't add it with our PAW files that hold 4f electrons in the core."], "caution": "Some of these results are doubtful; see the notes after them.", "structure": {"origin_choice": 2, "cell": {"a": 5.742, "c": 8.246}, "sites": [["K", "2a", 0.75, 0.25, 0], ["Na", "2c", 0.25, 0.25, 0.2409], ["Nd", "2b", 0.75, 0.25, 0.5], ["Ta", "2c", 0.25, 0.25, 0.7431], ["O", "2c", 0.25, 0.25, 0.9664], ["O", "8j", 0.0201, 0.0201, 0.6726]], "relaxed_in": "r²SCAN", "starting_structure": "a calculated one from the Materials Project"}, "values": {"host_band_gap_eV": 4.97, "stable_charges": [1, -1], "further_charges_may_be_stable": true, "transition_levels": [{"charges": "+1/-1", "above_valence_band_eV": 1.21, "below_conduction_band_eV": 3.76}]}, "ground_state": {"method": "r²SCAN", "program": "our DFT code", "energy_above_hull_meV_per_atom": 0, "magnetic_order_without_4f_moments": "none"}, "notes_on_the_results": {"notes": ["VASP then ran HSE06 on four of the defect's structures and on the perfect cell, with the atoms held. Those are the states that were stable in r²SCAN or might become so, and the hybrid hasn't tested any other charge. The valence-band top is the perfect cell's highest level, moved by r²SCAN's step from its k-point to the true top, and the gap of 5.0 eV is HSE06's by our DFT code. These values leave out spin–orbit coupling, which hardly changes the ground state's gap. The 4f electrons of Nd are held in the core, so any band edge, level or trapping that they would bring is left out.", "A charge of +2 isn't counted, since in r²SCAN the last carrier at +2 lies on the host, and is repelled by the defect.", "As the Fermi level rises through the gap, the defect's charge seems to go from +2 to +1, then −1. (+2/+1) isn't settled, and came out 0.31 eV above the valence-band top and 4.66 eV below the conduction-band bottom. (+1/−1) lies 1.21 eV above the valence-band top and 3.76 eV below the conduction-band bottom. It takes more than one electron at once (negative U), and there the charge 0 lies 0.24 eV higher.", "Counting from the valence-band top, the study from r²SCAN's energies, in the same gap, has (+2/+1) at 0.40 eV; (+1/−1) at 1.04 eV. Not all of that study's levels are settled.", "At a charge of −1, it has 5 O at 2.09 to 2.58 Å, where Nd had 8 O at 2.48 Å (of which 3 O are now 2.92 to 3.01 Å away). At a charge of +1, it has 6 O at 2.09 to 2.47 Å, where Nd had 8 O at 2.48 Å (of which 2 O are now 2.97 to 3.13 Å away), and lies 0.4 Å off the site, and one O atom has moved 1.3 Å off its site, and two O have formed a bond of 1.54 Å. At a charge of +2, with one unpaired electron and 67% of the atoms' spin on one O, it has 6 O at 2.08 to 2.39 Å, where Nd had 8 O at 2.48 Å (of which 2 O are now 2.90 to 3.10 Å away), and lies 0.5 Å off the site, and one O atom has moved 1.3 Å off its site, and two O have formed a bond of 1.51 Å.", "At a charge of +1, HSE06 leaves a force of 0.9 eV/Å, net of any in the perfect cell, on an atom, so that state might gain up to some tenths of an eV by relaxing."], "on_the_method": {"known_error": "Only two deep acceptors' levels were checked, which were 0.06 and 0.13 eV deeper than measured."}}, "run_times": {"this_property": ["Our DFT code, r²SCAN single point (18 atoms, 36 k-points): 5 s on 4 vCPUs (AMD EPYC).", "Our DFT code, HSE06 single point (18 atoms, 32 k-points): 19 s on 16 vCPUs (AMD EPYC).", "Our DFT code, r²SCAN single point with band energies (18 atoms, 64 k-points, bands at 4 k-points): 15 s on 4 vCPUs (Intel Xeon).", "Our DFT code, r²SCAN DFPT Γ-point phonons, permittivity and Born charges with their ground state (18 atoms, 36 k-points): 2.6 min on 16 vCPUs (AMD EPYC).", "pydefect, finite-size charge corrections, 22 runs: 2 to 4 s each on 4 vCPUs, summing to 57 s.", "Its runs, timed or not, include those on the perfect crystal, and the semilocal search for the defect's structures."]}}